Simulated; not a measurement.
{"formula": "YbTl3", "space_group": "Pm-3m", "property": "plasma frequency and Fermi velocity", "method": {"name": "r²SCAN", "program": "The DFT code and BoltzTraP2 26.3.1", "known_error": "In our tests on 28 metals, its plasma frequencies missed the measured ones by 13% in the median and were mostly too high, most of all in the magnets Fe and FeSn, at 1.7 and 2.6 times the measured."}, "notes": ["BoltzTraP2 interpolated the bands from 440 irreducible k-points. The sums over the Fermi surface are at 300 K, without spin–orbit coupling. The plasma frequency is Drude's, unscreened. All electrons are taken to have one mean free path λ, which isn't calculated. Correlations that make electrons heavier are left out.", "The remaining notes are on the crystal's structure and ground state.", "r²SCAN binds trivalent Yb too weakly, by about 0.6 eV for each Yb atom beyond its usual error, and divalent YbCl₂ by 0.4, in our tests against measurement. It also puts Yb's filled 4f levels too high, which narrows the gap of a compound of divalent Yb or closes it."], "caution": "The crystal's structure or ground state is in some doubt; see the notes after the results.", "values": {"plasma_frequency_eV": 6.94, "rms_fermi_velocity_1e5_m_per_s": 8.96, "resistivity_times_mean_free_path_1e-16_ohm_m2": 9.39}, "structure": {"cell": {"a": 4.766}, "sites": [["Yb", "1a", 0, 0, 0], ["Tl", "3c", 0, 0.5, 0.5]], "relaxed_in": "r²SCAN", "starting_structure": "a calculated one from the Materials Project"}, "ground_state": {"method": "r²SCAN", "program": "dft", "energy_above_hull_meV_per_atom": 0, "magnetic_order": "none"}, "notes_on_the_results": {"notes": ["On their own k-mesh, these sums have 0.62 states per eV and atom at the Fermi level.", "The remaining notes are on the crystal's structure and ground state.", "Learned potentials relaxed some other structures of this formula and put them higher, and DFT didn't calculate them, so one may still be lower.", "Spin–orbit coupling takes the ground state's density of states at the Fermi level from 0.65 to 0.79 per eV per atom."]}, "run_times": {"this_property": ["r²SCAN single point with band energies, 7 runs (4 atoms, 500 k-points): from 7 s (bands at 85 k-points) to 20 s (bands at 320 k-points) on 4 vCPUs (AMD EPYC), summing to 98 s.", "BoltzTraP2, band interpolation and Boltzmann transport, 4 runs (4 atoms, 10 bands): from 32 s (182 irreducible k-points) to 38 s (40 irreducible k-points) on 4 vCPUs (Intel Xeon), summing to 2.4 min.", "Together these used 16 vCPU-minutes."]}}